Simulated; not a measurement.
{"formula": "La3ONS2", "space_group": "C2/m", "property": "point defect", "of": {"defect": "P on S's site", "site": ["S", "4i", 0.369, 0, 0.5235]}, "method": {"name": "r²SCAN supercell at one k-point, searched from several starting structures in PBEsol, relaxed in VASP, given its energies by single points in our DFT code, corrected for its size, and set against HSE06's band edges", "program": "VASP 6.6.1 for the supercells' structures, with our DFT code for their energies, our DFT code for the band edges and the permittivity, and pydefect 0.10.1 for the correction", "known_error": "Twenty-four acceptors' levels were 0.26 eV from measured ones on average, and mostly too deep; formation energies were 0.5 eV off for Schottky and Frenkel pairs, nearly all in halides, and a like calculation of neutral oxygen vacancies was 0.8 eV off. All those tests but the oxygen vacancies' had VASP's energies for the supercells, and not our DFT code's. The cells weren't relaxed again in our DFT code, which would usually change the energies only slightly. A capture's relaxation and emission peak are more sensitive to that."}, "notes": ["The remaining notes are on the crystal's structure and ground state.", "The gap in r²SCAN is typically 20 to 30% too narrow, by our tests."], "caution": "Some of these results are doubtful; see the notes after them.", "structure": {"cell": {"a": 15.88, "b": 4.091, "c": 10.07, "beta": 97.78}, "sites": [["La", "4i", 0.0447, 0, 0.2696], ["La", "4i", 0.2014, 0, 0.6706], ["La", "4i", 0.3854, 0, 0.0481], ["O", "4i", 0.4663, 0, 0.8565], ["N", "4i", 0.1013, 0, 0.8105], ["S", "4i", 0.2108, 0, 0.1552], ["S", "4i", 0.369, 0, 0.5235]], "relaxed_in": "r²SCAN", "starting_structure": "a calculated one, made by putting other elements into a structure from the Materials Project or the Crystallography Open Database and relaxing it with the learned potential PET-OMat"}, "values": {"host_band_gap_eV": 2.93, "stable_charges": null, "transition_levels": [{"charges": "+3/+2", "above_valence_band_eV": null, "below_conduction_band_eV": null}, {"charges": "+2/+1", "above_valence_band_eV": null, "below_conduction_band_eV": null}, {"charges": "+1/-1", "above_valence_band_eV": 1.25, "below_conduction_band_eV": 1.68}], "formation_energy_with_fermi_level_at_valence_band_top_eV": {"+3": null, "+2": -0.37, "+1": null, "0": 1.51, "-1": 2.7}, "formation_energy_with_fermi_level_in_mid_gap_eV": 1.24, "growth_for_these_energies": {"favours_the_defect": "most", "chemical_potentials_from_elements_at_0_K_eV": {"P": -1.64, "S": -3.23}, "in_equilibrium_with": ["N₂ gas at 1000 K and 1 bar", "solid La₄N₂S₃ from the Materials Project", "solid LaN from our own calculations", "solid La₆P₅S from Alexandria"]}, "unpaired_electrons": {"+3": null, "+2": 1, "+1": null, "-1": 0}, "capture_of_a_carrier": {"charge_before": 0, "captures": "electron", "zero_phonon_line_eV": 1.74, "relaxation_energy_eV": 0.48, "mean_phonon_energy_meV": 37, "huang_rhys_factor": null, "classical_barrier_to_nonradiative_capture_eV": null, "emission_peak_if_radiative_eV": 1.26, "emission_width_at_300_K_eV": 0.4}}, "ground_state": {"method": "r²SCAN", "program": "our DFT code", "energy_above_hull_meV_per_atom": 4, "magnetic_order": "none"}, "notes_on_the_results": {"notes": ["Charges from +3 to −1 were calculated, in a supercell of 56 atoms whose images lie 10.0 Å apart. There, at one mean-value k-point, away from Γ, VASP relaxed 18 defect structures with PBEsol, and then, with r²SCAN, the best at each charge that the defect held. A relaxation stops, often at its first step in the second functional, once it is predicted to gain under 4 meV more in the first or 8 meV in the second, and that gain is counted. One that runs out of steps may have up to 50 meV left. The size correction (after Kumagai and Oba) uses a static permittivity of 15.0 to 19.7 by axis. Of two sites it is on the one that is lowest at a charge of −1, by 0.06 eV in PBEsol. Its other charges were started only there, and on another site its levels may differ.", "Aligned by the mean electrostatic potential, HSE06's valence-band top lies 0.47 eV below r²SCAN's, and its conduction-band bottom 0.16 eV above r²SCAN's, whose gap is 2.29 eV with the supercell's settings. Unless it is said below, a deep level stays put while those edges move, so its depth changes by that edge's shift.", "The formation energies and levels are from single points in our DFT code with r²SCAN, at the same k-point, on the structures that VASP relaxed: the perfect cell's and the defect's at charges of +3, +2, +1, 0 and −1, and also as the trapped hole distorts it. The elements' energies are our DFT code's too, as the chemical potentials are. The structures, the spins, the orbitals that decide which states count and the relaxation that follows a capture are VASP's. So are r²SCAN's own gap and band edges above, and the energy by which the perfect crystal traps a carrier, which therefore compares only roughly with the energies here.", "The level (+1/−1) takes more than one electron at once, but there the charge 0 lies 0.06 eV higher, so near that a negative U isn't shown.", "At a charge of −1, it has 5 La at 2.92 to 3.28 Å and 1 O at 3.54 Å, where S had 5 La at 2.94 to 3.22 Å and 1 O at 3.50 Å. At a charge of +1, it has 1 S at 2.23 Å and 2 La at 3.22 Å, where S had 5 La at 2.94 to 3.22 Å and 1 O at 3.50 Å (of which 3 La are now 3.24 to 4.57 Å away and 1 O is now 3.72 Å away), and lies 1.3 Å off the site, and one S atom has moved 0.9 Å towards the defect's site. At a charge of +2, with one unpaired electron and 53% of the atoms' spin on one P and one N, it has 1 S at 2.14 Å and 1 La at 3.28 Å, where S had 5 La at 2.94 to 3.22 Å and 1 O at 3.50 Å (of which 4 La are now 3.22 to 4.54 Å away and 1 O is now 3.73 Å away), and lies 1.2 Å off the site, and one S atom has moved 1.1 Å towards the defect's site. At a charge of +3, with two unpaired electrons and 68% of the atoms' spin on one P and two N, it has 1 S at 2.08 Å, where S had 5 La at 2.94 to 3.22 Å and 1 O at 3.50 Å (of which 5 La are now 3.21 to 4.64 Å away and 1 O is now 3.93 Å away), and lies 1.3 Å off the site, and one S atom has moved 1.2 Å towards the defect's site.", "These energies put the crystal 4 meV per atom above its competing phases of other formulas, which is within the functional's error, so it is taken as level with them, which narrows the chemical potentials' range or fixes them.", "At a charge of 0 the defect can capture an electron from the conduction-band bottom, which frees 1.74 eV. The atoms then move, by 2.1 amu^½ Å in mass-weighted distance, and give 0.48 eV to phonons, so the emission peaks at 1.26 eV. Of that relaxation, 0.22 eV is the correction for the cell's size, mostly for the ions' polarisation beyond it. The motion and its forces are only those within the cell. By the forces that set off that motion, the phonons' mean energy is 37 meV. That makes the band 0.31 eV wide at half its height in the cold, and 0.40 eV at 300 K. The classical barrier to capture and the Huang–Rhys factor are too sensitive to the small forces that were left on the initial structure to be given. Any error in HSE06's gap passes into these energies. This capture is at the level (0/−1), 1.19 eV above the valence-band top and 1.74 eV below the conduction-band bottom. That isn't among the levels above, since the state at a charge of 0 misses being stable by 0.06 eV where it comes nearest. In that state, with one unpaired electron and 54% of the atoms' spin on one P, it has 5 La at 2.99 to 3.33 Å and 1 O at 3.54 Å, where S had 5 La at 2.94 to 3.22 Å and 1 O at 3.50 Å. Stiff modes rule the phonons' mean energy, so a Huang–Rhys factor made from it would be a lower bound. In our tests in GaN, this method's emission peaks were 0.15 to 0.9 eV too low.", "The spin isn't settled, since with no unpaired electrons the charge of +3 lies only about 0.11 eV higher than with two. Much of the conduction-band bottom lies on La, whose 4f levels r²SCAN misplaces, so the defect's levels are less sure than usual.", "N₂ and O₂ are taken as no richer than at 1000 K and 1 bar, and all else is at 0 K. With the Fermi level near enough to the valence-band top, or less than 0.23 eV below the conduction-band bottom, its energy is below zero, so it would form until it had pushed the Fermi level back.", "By this method, the last hole at a charge of +3 is bound hardly more deeply, if at all, than one that traps itself in the perfect crystal, which gains 0.29 eV with its self-interaction avoided. So it may belong or pass to the host, and that charge may not be stable. Each charge's spin was chosen at a k-point that splits degenerate levels, and in PBEsol unless another came close there, so a higher one may be the true one. Only the nearest neighbours are listed, so longer bonds may be left out. HSE06 often makes so wide a gap too narrow, by a few tenths of an eV or, in the widest, by over 2 eV, so levels may lie further from one edge or both than is given, and one just inside the true gap may be missed. The edges' error also passes into the formation energies of charged states, and of those with a shallow or localised carrier.", "With two or more holes, this defect may have a lower structure than the search found, since the atoms around it can then bond or move in more ways than were tried. So the values that this is likeliest to change aren't given, and the others are for the structures that were found."]}, "run_times": {"this_property": ["Our DFT code, r²SCAN single point (14 atoms, 36 k-points): 15 s on 4 vCPUs (Intel Xeon).", "Our DFT code, HSE06 single point with band energies (14 atoms, 36 k-points, bands at 3 k-points): 3.4 min on 16 vCPUs (Intel Xeon).", "Our DFT code, r²SCAN single point with band energies (14 atoms, 60 k-points, bands at 4 k-points): 25 s on 4 vCPUs (Intel Xeon).", "Our DFT code, r²SCAN DFPT Γ-point phonons, permittivity and Born charges with their ground state (14 atoms, 60 k-points, further k-points of its own for the field's response): 52 s on 16 vCPUs (AMD EPYC).", "pydefect, finite-size charge corrections, 30 runs: 2 to 4 s each on 4 vCPUs, summing to 70 s.", "Our DFT code, r²SCAN single point, 7 runs (56 atoms, 1 k-point): from 55 s (charged cell) to 2.5 min (spin-polarised) on 4 vCPUs (Intel Xeon), summing to 11 min.", "Our DFT code, r²SCAN single point with band energies (14 atoms, 60 k-points, bands at 14 k-points): 16 s on 4 vCPUs (Intel Xeon).", "Its runs, timed or not, include those on the perfect crystal, and any on an element, but not those behind its hull of competing phases."]}}